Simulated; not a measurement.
{"formula": "Ho12Pt7In", "space_group": "I4/mcm", "property": "orbital make-up of the electronic states", "method": {"name": "r²SCAN, with Löwdin's projections of the states", "program": "our DFT code", "known_error": "In our tests on 61 crystals, our DFT code and VASP agreed within 0.05 eV on a centre and 1 point on a share nine times in ten, but another choice of orbitals often changes a share by 10 to 60% of itself, and typically moves a centre by 0.1 eV, or by 0.3 for an early metal's d and 0.7 for a metal's p."}, "notes": ["Our DFT code projects the states on free atoms' orbitals, made orthogonal by Löwdin's method, and our own script averages over energy, so counts and shares are approximate.", "A shell's centre is the mean energy of the middle 80% of its filled states, over all its element's atoms, and its marks are the means around their 10% and 90% points. Its count includes its share of the bonds, so a formally empty shell has one too.", "Energies are from the Fermi level, and states are counted down to −12 eV, or −17 for Ho 5d, In 5s and In 5p. A shell may have gaps between its marks, so its centre is a mean and needn't be a level. Weight in a distant band can pull a mark far out, and the centre too.", "Densities of states are of both spins, and are converged to about 5%, except beside narrow peaks and in dips. Those at the Fermi level are averaged over about 0.1 eV, so beside a steep edge they take in its tail.", "The rest of the states lies in shells that aren't named, such as most elements' outer s, or in no orbital, as between the atoms. Most metals' empty p shells aren't projected on, so their neighbours' counts and shares take in part of that weight.", "The d shell of Ho is wide enough to take in part of the neighbours' states, so its weight in the filled states and at the Fermi level can be too high.", "These states are calculated without spin–orbit coupling, which would split In 5p and Pt 5d.", "The remaining notes are on the crystal's structure and ground state.", "Ho is calculated as trivalent, with its 4f electrons held in the core, so their moment and levels are left out. Its PAW file is pslibrary's, regenerated with an added f projector that was set by agreement with VASP.", "The ground state's values with spin–orbit coupling are our DFT code's without it, plus the changes that VASP finds in r²SCAN, since our DFT code can't add it with our PAW files that hold 4f electrons in the core."], "structure": {"cell": {"a": 11.492, "c": 14.324}, "sites": [["Ho", "8g", 0, 0.5, 0.1342], ["Ho", "8h", 0.1765, 0.6765, 0], ["Ho", "32m", 0.0736, 0.2073, 0.1454], ["Pt", "4a", 0, 0, 0.25], ["Pt", "8h", 0.3726, 0.8726, 0], ["Pt", "16l", 0.1716, 0.6716, 0.1918], ["In", "4c", 0, 0, 0]], "relaxed_in": "r²SCAN", "starting_structure": "a calculated one from the Materials Project"}, "values": {"filled_shells": {"Ho 5d": {"electrons_per_atom": 2.0, "centre_eV": -2.41, "lower_mark_eV": -4.7, "upper_mark_eV": -0.2}, "Pt 5d": {"electrons_per_atom": 8.9, "centre_eV": -3.74, "lower_mark_eV": -4.5, "upper_mark_eV": -2.8}, "In 5s": {"electrons_per_atom": 1.3, "centre_eV": -5.58, "lower_mark_eV": -6.8, "upper_mark_eV": -2.6}, "In 5p": {"electrons_per_atom": 2.5, "centre_eV": -1.73, "lower_mark_eV": -4.3, "upper_mark_eV": -0.4}}, "states_at_the_fermi_level_per_eV_per_atom": 0.6, "mean_states_per_eV_per_atom_in_ranges_from_the_fermi_level": {"−1.5 to 0 eV": 0.53, "−0.3 to 0 eV": 0.9, "0 to 0.3 eV": 0.78, "0 to 1.5 eV": 0.75}, "shares_at_the_fermi_level_percent": {"Ho 5d": 70, "Pt 5d": 6, "In 5p": 4, "the rest": 20}, "states_at_the_fermi_level_per_eV_per_atom_of_its_element": {"Ho 5d": 0.69, "Pt 5d": 0.1, "In 5s": 0.023, "In 5p": 0.48}}, "ground_state": {"method": "r²SCAN", "program": "our DFT code", "energy_above_hull_meV_per_atom": 0, "magnetic_order_without_4f_moments": "none"}, "notes_on_the_results": {"notes": ["Within 1.5 eV of the Fermi level the density of states, per eV and atom and averaged over about 0.1 eV, is highest (1.14) at +0.35 eV. It stays above half of that from +0.08 to +1.28 eV. Within 1.5 eV of the Fermi level it is lowest (0.30) at −0.90 eV."]}, "run_times": {"this_property": ["Our DFT code, r²SCAN single point with density of states (40 atoms, 5×5×5 k-mesh, 8×8×8 k-mesh for the density of states): 7.4 min on 16 vCPUs (Intel Xeon)."]}}